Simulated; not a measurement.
{"formula": "TiIr3", "space_group": "Pm-3m", "property": "electron–phonon coupling and superconductivity", "method": {"name": "Harmonic phonons and their coupling to the electrons by linear response in r²SCAN, without spin–orbit coupling, and then the isotropic Eliashberg equations, with an assumed μ* of 0.13, the conventional value (arXiv:cond-mat/9604124), which we take at the phonons' root mean square energy", "program": "dft", "known_error": "In our tests on 39 superconductors it gave 0.3 to 5.5 times the measured transition temperature, and typically 1.3 times, on 20 its λ was typically 1.5 times the value inferred from experiment, and a few metals that hardly superconduct, or don't, got transitions of up to 12 K."}, "notes": ["The mesh of phonons stands for a supercell 12 Å wide. The electrons' smearing of 0.4 eV, with which the phonons were calculated, can hide a weak charge-density wave. For the sums over the Fermi surface, the phonons and their coupling were interpolated onto a much denser mesh.", "Spin–orbit coupling is left out, which may matter with Ir.", "Our own script gets the gap at 0 K, which is Δ and not 2Δ, from the isotropic transition by Mitrović's fit, the coherence length from that gap, and the penetration depth from λ and the plasma energy, as means over directions for a crystal without defects."], "caution": "Some of these results are doubtful; see the notes after them.", "values": {"electron_phonon_coupling_lambda": 0.43, "lambda_by_the_element_that_moves": {"Ti": 0.06, "Ir": 0.37}, "three_lowest_branches_share_of_lambda_percent": 26, "most_strongly_coupled_share_of_the_zone_that_gives_half_of_lambda_percent": 33, "superconducting_temperature_K": 0.55, "superconducting_temperature_at_other_mu_star_K": {"0.10": 1.2, "0.16": 0.21}, "superconducting_temperature_anisotropic_K": 0.79, "superconducting_temperature_by_mcmillans_formula_K": 0.63, "superconducting_temperature_by_allen_and_dynes_formula_K": 0.64, "superconducting_gap_meV": 0.084, "london_penetration_depth_nm": 39, "coherence_length_nm": 900, "sommerfeld_coefficient_with_phonon_enhancement_mJ_per_K2_per_mol_of_formula_units": 10, "states_of_both_spins_at_fermi_level_per_eV_per_atom": 0.74, "plasma_energy_eV": 6.0, "root_mean_square_fermi_speed_1e6_m_per_s": 0.52, "coupling_weighted_logarithmic_mean_phonon_energy_meV": 18, "coupling_weighted_root_mean_square_phonon_energy_meV": 20, "lambda_times_mean_square_phonon_energy_meV2": 170, "phonon_energy_below_which_half_of_lambda_lies_meV": 18, "highest_phonon_energy_meV": 34}, "structure": {"cell": {"a": 3.851}, "sites": [["Ti", "1a", 0, 0, 0], ["Ir", "3c", 0, 0.5, 0.5]], "relaxed_in": "r²SCAN", "starting_structure": "a measured one from the Crystallography Open Database"}, "ground_state": {"method": "r²SCAN", "program": "dft", "energy_above_hull_meV_per_atom": 0, "magnetic_order": "none"}, "notes_on_the_results": {"notes": ["The density of states is averaged over much less than 0.1 eV, and a mean over that range differs from it.", "The anisotropic transition temperature is from equations that let the gap vary over the Fermi surface, and follow the density of states away from the Fermi level. At a quarter of that temperature, the middle 90% of the states at the Fermi level have gaps of 0.054 to 0.156 meV, a spread of 94% of their mean. With a transition under 1 K, that spread is unsure, and isn't among the values.", "With an eighth of the points on the mesh for the Fermi surface, λ comes out 6% higher, and the transition 0.2 K higher. That is usually mostly the coarser mesh's own error, and no error bar. The full mesh's density of states is within 3% of the converged one. The phonons' own mesh wasn't refined. The phonons were calculated directly at none of the wavevectors that would double the primitive cell, so an instability there could be missed.", "The remaining notes are on the crystal's structure and ground state.", "Learned potentials relaxed some other structures of this formula and put them higher, and DFT didn't calculate them, so one may still be lower."]}, "run_times": {"this_property": ["r²SCAN single point (4 atoms, 256 k-points): 4 s on 4 vCPUs (Intel Xeon 6975P-C).", "r²SCAN relaxation, 2 runs (4 atoms): 4 s (686 k-points, 4 steps) and 9 s (3,456 k-points, 2 steps) on 4 vCPUs.", "r²SCAN DFPT electron–phonon coupling with its ground state, Boltzmann resistivity and Eliashberg equations (4 atoms, 9×9×9 k-mesh, 3×3×3 q-mesh, 26×26×26 fine k- and q-mesh): 14 min on 16 vCPUs (AMD EPYC).", "Together these used 3.8 vCPU-hours."]}}